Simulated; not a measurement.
{"formula": "Ti3Cu2Ga4", "space_group": "C2/m", "property": "Bader charges", "method": {"name": "r²SCAN, with Bader's analysis of the density", "program": "our DFT code", "known_error": "In our tests on over 100 crystals, our DFT code's and VASP's mean charges of an element differed by 0.01 e in the median, and by about 0.3 e at most, in perchlorates, where our DFT code's match a calculation with all the electrons."}, "notes": ["Sites are numbered by element in the order of the structure's list, and are given only where an element's atoms differ by 0.05 e or more.", "A Bader charge is not an oxidation state: in a salt it's usually smaller, and in an alloy it also counts how the atoms share the space.", "Our own script averages the atoms' charges, and gives any maximum of the density on a bond between two like atoms of a non-metal or metalloid to those atoms.", "Electrons between the atoms, as in an electride, count as an atom's unless the density has a maximum there."], "structure": {"cell": {"a": 9.299, "b": 4.17, "c": 7.785, "beta": 119.12}, "sites": [["Ti", "2a", 0, 0, 0], ["Ti", "4i", 0.3366, 0, 0.3305], ["Cu", "4i", 0.3885, 0, 0.7194], ["Ga", "4i", 0.0685, 0, 0.396], ["Ga", "4i", 0.2897, 0, 0.9478]], "relaxed_in": "r²SCAN", "starting_structure": "a calculated one from the Alexandria database"}, "values": {"mean_charges_e": {"Ti": 1.21, "Cu": -0.67, "Ga": -0.57}, "charges_of_unlike_sites_e": {"Ga1": -0.54, "Ga2": -0.59}, "mean_basin_volumes_Å3": {"Ti": 11.3, "Cu": 15.0, "Ga": 17.0}}, "ground_state": {"method": "r²SCAN", "program": "our DFT code", "energy_above_hull_meV_per_atom": 7, "magnetic_order": "none"}, "run_times": {"this_property": ["Our DFT code, r²SCAN single point with Bader charges (9 atoms, 720 k-points): 16 s on 16 vCPUs (AMD EPYC)."]}}